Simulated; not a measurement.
{"formula": "LaIrIn5", "space_group": "P4/mmm", "property": "thermal expansion", "method": {"name": "the quasi-harmonic approximation to first order (Grüneisen's relation), by finite displacements in r²SCAN", "program": "The DFT code for the forces and stresses, with our own scripts for the phonons and their sums", "known_error": "In our test of r²SCAN on 24 metals, mostly elements, the mean coefficient near 300 K was typically 10% from the measured one, and nine in ten were within 27%, while along an axis r²SCAN and PBEsol differed by up to 7 × 10⁻⁶/K in seven metals, and by 17 in a layered one."}, "notes": ["The phonons are frozen waves at one special wavevector, in a supercell of 28 atoms, with the crystal pulled and pushed by up to 0.8%.", "The modes and the stiffness are kept as at 0 K, so above 300 K a real crystal's coefficient usually rises further than these do.", "The full quasi-harmonic approximation, which lets the crystal soften as it swells, is no surer than the first order. Here the full approximation takes each frequency as a straight line in the strain. In our test on seven cubic crystals, a fifth to a third of its rise over the first-order value came from that simplification.", "In our test, a finer set of wavevectors typically moved the Grüneisen parameter of a group of modes by under 0.1, but by up to 0.4, and its mean frequency by up to 6%.", "The listed modes are at the volume of 0 K, and their Grüneisen parameters are for pressure from all sides. A single mode's is less sure than a group's, above all at a low frequency.", "In a metal the axes are much less sure than their mean.", "Left out are defects, melting and other changes of phase, and any anharmonicity beyond the modes' shift with strain.", "A mean coefficient is over the directions, and at one temperature unless a range is named. The bulk moduli are Reuss's bound. Those at 0 and 300 K are the static lattice's at those temperatures' volumes, so they have only the softening that comes from swelling. The modes are grouped by frequency, and their Grüneisen parameters are weighted by heat capacity. Those, the thermal pressures and any compliances are at the volume of 0 K with zero-point motion, and the mean coefficient is the thermal pressure over three times the modulus there.", "Wavevectors q are in the reciprocal axes of the conventional cell.", "The values leave out spin–orbit coupling."], "structure": {"cell": {"a": 4.718, "c": 7.62}, "sites": [["La", "1a", 0, 0, 0], ["Ir", "1b", 0, 0, 0.5], ["In", "1c", 0.5, 0.5, 0], ["In", "4i", 0, 0.5, 0.3075]], "relaxed_in": "r²SCAN", "starting_structure": "a calculated one from the Materials Project"}, "values": {"mean_linear_expansion_at_300_K_1e-6_per_K": 12.6, "expansion_by_axis_at_300_K_1e-6_per_K": {"a": 13.0, "b": 13.0, "c": 11.9}, "thermal_pressure_by_axis_at_300_K_MPa_per_K": {"a": 2.9, "b": 2.9, "c": 2.8}, "compliances_at_0_K_per_TPa": {"S11 + S12": 6.9, "S13": -2.61, "S33": 9.82}, "mean_linear_expansion_by_temperature_1e-6_per_K": {"100 K": 10.3, "200 K": 12.2, "300 K": 12.6, "400 K": 12.8, "500 K": 12.9, "700 K": 13.0, "1000 K": 13.1, "1300 K": 13.1}, "mean_linear_expansion_from_300_to_1000_K_1e-6_per_K": 12.9, "fully_quasi_harmonic_expansion_at_300_K_1e-6_per_K": 13.6, "electrons_part_of_expansion_1e-6_per_K": 0.1, "mean_gruneisen_parameter_at_300_K": 1.71, "mean_frequency_by_third_of_the_modes_cm-1": {"lowest": 64, "middle": 103, "highest": 154}, "gruneisen_parameter_by_third_of_the_modes": {"lowest": 1.5, "middle": 1.8, "highest": 1.9}, "part_of_mean_expansion_by_third_of_the_modes_1e-6_per_K": {"lowest": 3.6, "middle": 4.4, "highest": 4.5}, "thermal_pressure_at_300_K_MPa_per_K": 2.9, "zero_point_swelling_percent_of_volume": 0.31, "volume_at_300_K_Å3_per_atom": 24.52, "density_at_300_K_g_per_cm3": 8.76, "static_bulk_modulus_GPa": 77, "bulk_modulus_at_0_K_GPa": 76, "bulk_modulus_at_300_K_GPa": 73, "heat_capacity_at_constant_pressure_at_300_K_J_per_K_mol_atoms": 25.0, "specific_heat_at_300_K_J_per_g_K": 0.194, "electrons_part_of_heat_capacity_J_per_K_mol_atoms": 0.2, "calculated_wavevectors": [{"at": "q = (1/4, 1/4, 1/4)", "modes_as_cm-1_and_gruneisen_parameter": [[47, 0.6], [50, 1.7], [54, 1.0], [62, 1.4], [75, 1.9], [76, 1.8], [85, 1.9], [88, 1.9], [93, 1.3], [95, 2.0], [97, 1.4], [108, 1.8], [117, 2.0], [123, 2.0], [126, 2.3], [133, 1.8], [154, 2.1], [159, 2.0], [162, 1.7], [168, 1.5], [173, 2.01]]}]}, "ground_state": {"method": "r²SCAN", "program": "dft", "energy_above_hull_meV_per_atom": 0, "magnetic_order": "none"}, "notes_on_the_results": {"notes": ["The wavevectors were chosen by the learned potentials PET-MAD and PET-OMat, which give 15.1 and 13.0 × 10⁻⁶/K for the mean coefficient at 300 K, on structures that the potentials relaxed and DFT didn't. In our tests such a set typically missed a denser one's mean coefficient by 1%, and one time in ten by 4%, and an axis by three times as much.", "No mode at these wavevectors has a negative Grüneisen parameter.", "In DFT the crystal has no imaginary mode at the wavevectors that were calculated for these numbers, near the volume that zero-point motion gives it. The electrons are smeared by 0.25 eV, which can hide an instability that comes from states near the Fermi level. The crystal is stable throughout the zone in the learned potentials PET-MAD and PET-OMat, on structures that the potentials relaxed and DFT didn't.", "A separate calculation of its harmonic spectrum, by frozen waves, found no imaginary mode at its own wavevectors."]}, "run_times": {"this_property": ["The learned potential PET-MAD, relaxation, and quasi-harmonic phonons in supercells (7-atom unit cell): 2.1 min on 4 vCPUs (AMD EPYC).", "The learned potential PET-OMat, relaxation, and quasi-harmonic phonons in supercells (7-atom unit cell): 1.7 min on 4 vCPUs (AMD EPYC).", "r²SCAN single point, 12 runs (7 atoms, 512 k-points): 18 to 42 s each on 4 vCPUs, summing to 5.9 min.", "r²SCAN single point, 24 runs (28 atoms, 48 k-points): 18 to 86 s each on 16 vCPUs, summing to 20 min.", "Together these used 6.0 vCPU-hours."]}}